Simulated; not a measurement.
{"formula": "Mg3Ag4", "space_group": "I4/mmm", "property": "electric field gradients and quadrupole couplings", "method": {"name": "r²SCAN", "program": "dft", "known_error": "In our tests on 74 crystals, 83 quadrupole couplings of various elements lay typically 10% from the measured ones, and within 25% four times in five, though small ones can be far off."}, "notes": ["The gradients are for atoms at rest. Vzz is the tensor's principal value of largest size. A coupling is the size of eQVzz/h, for the isotope's tabulated quadrupole moment Q (Stone, IAEA, INDC(NDS)-0833, 2021). A site's number counts its element's sites in the structure's order."], "caution": "Some of these results are doubtful; see the notes after them.", "structure": {"cell": {"a": 3.398, "c": 22.128}, "sites": [["Mg", "2a", 0, 0, 0], ["Mg", "4e", 0, 0, 0.2943], ["Ag", "4e", 0, 0, 0.1407], ["Ag", "4e", 0, 0, 0.4309]], "relaxed_in": "r²SCAN", "starting_structure": "a calculated one from the Alexandria database"}, "values": {"sites": {"Mg1": {"Vzz_1e21_V_per_m2": 0.22, "asymmetry": 0.0, "Vzz_axis": "along c (towards a neighbouring Ag)", "isotope": "25Mg", "quadrupole_coupling_size_MHz": 1.08, "highest_NQR_line_MHz": 0.325}, "Mg2": {"Vzz_1e21_V_per_m2": 0.1, "asymmetry": 0.0, "Vzz_axis": "along c (towards a neighbouring Ag)", "isotope": "25Mg", "quadrupole_coupling_size_MHz": 0.495, "highest_NQR_line_MHz": 0.148}, "Ag1": {"Vzz_1e21_V_per_m2": null}, "Ag2": {"Vzz_1e21_V_per_m2": -2.03, "asymmetry": 0.0}}}, "ground_state": {"method": "r²SCAN", "program": "dft", "energy_above_hull_meV_per_atom": 61, "magnetic_order": "none"}, "notes_on_the_results": {"notes": ["In 10²¹ V/m², Vzz comes out as −0.59 (asymmetry 0.00) at Ag1. That isn't given as a value, since it changes much with the k-points.", "At Mg1, a coarser mesh of k-points changes the gradient by 16%.", "At Mg2, a coarser mesh of k-points changes the gradient by 32%.", "At Ag2, a coarser mesh of k-points may change the gradient by up to a quarter, or by 0.04 × 10²¹ V/m² where it is small.", "The remaining notes are on the crystal's structure and ground state.", "Another structure of this formula, one from Alexandria in space group I4/mmm too but with its atoms arranged differently, lies 52 meV per atom below the crystal."]}, "run_times": {"this_property": ["r²SCAN single point with electric field gradients (7 atoms, 3,125 k-points): 10 s on 16 vCPUs (Intel Xeon).", "r²SCAN single point with electric field gradients (7 atoms, 1,600 k-points): 31 s on 4 vCPUs (Intel Xeon).", "Together these used 4.7 vCPU-minutes."]}}